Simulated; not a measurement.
{"material": "amorphous SiO₂/largely crystalline HfO₂ with an oxide layer of Th, at 10.9×10¹⁴ cations/cm²", "family": "thinner and thicker dipole layers between amorphous silica and largely crystalline hafnia", "design": {"dopant": "Th", "codopant": null, "share": 50, "cations": 12}, "added_cations_1e14_per_cm2": {"Th": 10.88}, "method": "Learned potentials made this structure. NEP89 quenched the two films, and PET-MAD relaxed them, and then, with every mass set to 25 u, melted the middle of the stack at 5000 K, held it at 3200 K for 4.5 ps, cooled it to 1400 K in 9 ps and then to 100 K, and relaxed it. r²SCAN at 500 eV (PAW, Γ point, dipole correction) then relaxed it for up to 12 steps, towards 0.12 eV/Å. Atoms tagged 0 stayed where the potentials put them, and those tagged 2 moved as one body. The undoped stacks' and crystalline oxides' values were calculated beforehand in the DFT code, with the same PAW files. A threshold shift is the vacuum step of a blank, which is the same stack with a layer of HfO₂, less this stack's. The blank's layer has as many cations as this one. What HSE06 adds to the blank is taken from a blank with eight. No cell was tested for whether bonds still join the silica to the hafnia.", "check_against_measurements": "At this dose the method failed its check. With La, Al and Y, mean shifts from the blank were 0.37 V off, where predicting no shift gives 0.29, though the three came out in the measured order. From the stack with no layer, which wasn't the check's zero, they were 0.20 V off. The measured values were interpolated or scaled from other doses, and the other elements and quantities are unchecked at this one. No measured shift was compared for Th.", "limits": "There is no silicon channel, gate metal or fixed charge, and the layer was put at the interface by hand. The potentials have no explicit long-range electrostatics. PET-MAD's energies favour large dipoles more than r²SCAN's do, so it probably exaggerates differences between layers. The slab's free faces can set its gap. The melt's height is fixed by an assumed volume for each oxide, which the added thickness mostly repeats.", "note": "This is one small glass. Its step scatters from glass to glass by 0.6 to 1.2 V, depending on the layer, so only the mean of many is a prediction. A state's shares are as the DFT code divides it among the atoms, and another division would give other shares.", "zero_of_the_shifts": "The blank only adds HfO₂ to HfO₂, which should shift nothing, yet its vacuum step lies 0.41 ± 0.05 V from that of the stack with no layer, for an unknown cause. So the zero of these shifts is unsure by about that much, and those from the blank were mostly more negative than the measured ones.", "threshold_shift_of_all_cells_V": {"mean": -0.515, "standard_error": 0.069, "cells": 127, "mean_from_the_stack_with_no_layer": -0.105}, "r2SCAN": {"vacuum_step_hafnia_less_silica_eV": -0.064, "slab_gap_eV": 2.537, "highest_filled_state_shares": {"O": 0.95, "Si": 0.0, "Hf": 0.02, "Th": 0.03}, "lowest_empty_state_shares": {"O": 0.51, "Si": 0.49, "Hf": 0.0, "Th": 0.0}, "threshold_shift_V": -1.485, "largest_force_left_eV_per_angstrom": 0.068, "dopants": {"Th": {"effective_coordination_number": 6.08, "oxygen_bond_angstrom": 2.365, "share_of_its_oxygens_on_Si": 0.34, "share_of_its_oxygens_on_Hf": 0.52}}, "Si_O_Si_bridges": 40, "oxygens_on_one_Si": 15, "O_O_bonds": 0}, "structure_from_the_learned_potentials": {"cell_angstrom": [10.5, 10.5, 32.0], "elements": "O Si O Si O O O Si O O Si Si O O Si Si O Si O Si O O O O O O Si O O Si Si O Si O O O O O O O O O Si O Si Si Si Si O O O O O O O O Si Si O O O O Si Si O O Si O O O O Si O O Hf O Hf O O O O O O O Hf Hf O Hf O O O O O O O O O O O Hf O Hf O O O Hf Hf O Hf O Hf O O O O Hf O O O O O Hf Hf Hf O Hf O Hf O O O O O Hf Hf O Hf Hf Hf O Hf O Hf O O Th Th O Th O O Th O O O Th O O O O Th O Th Th O Th O Th O Th O O O O O O O O Th O", "tags": "100110101110011100010110001110011100100000011001011110001000101100111110121121111111111222122111222222212111222122212121222111112221211222211122111111111111111111111111111111111111", "positions_angstrom": [[3.355, 4.541, 16.262], [8.084, 5.656, 6.873], [2.458, 1.23, 8.07], [0.461, 1.64, 12.391], [4.426, 6.433, 10.18], [4.621, 7.228, 5.778], [1.42, 9.098, 12.804], [8.967, 0.831, 7.458], [1.668, 6.814, 13.882], [6.334, 0.803, 12.59], [3.037, 3.238, 11.657], [7.81, 8.662, 7.075], [7.625, 8.585, 8.708], [8.428, 6.91, 10.877], [2.029, 7.638, 12.554], [6.231, 8.86, 9.454], [8.011, 5.58, 8.502], [2.859, 3.557, 6.04], [8.404, 7.239, 6.546], [10.471, 6.111, 16.271], [5.014, 1.647, 7.516], [5.963, 5.249, 15.43], [9.674, 2.632, 12.274], [6.356, 9.006, 6.443], [0.539, 3.223, 8.238], [4.599, 8.04, 8.242], [5.989, 2.102, 11.701], [9.121, 4.475, 10.582], [6.52, 8.624, 10.978], [5.016, 5.669, 6.192], [3.93, 6.607, 8.668], [0.595, 0.69, 11.045], [1.216, 7.382, 9.541], [3.677, 7.411, 12.518], [9.648, 1.973, 6.509], [4.716, 5.544, 7.77], [2.548, 3.041, 10.104], [10.43, 6.488, 9.226], [6.643, 5.344, 6.108], [5.637, 10.237, 9.032], [2.336, 6.854, 8.426], [2.965, 3.714, 7.652], [6.07, 1.26, 8.663], [7.109, 3.244, 11.917], [4.373, 6.1, 11.801], [10.417, 3.417, 6.719], [4.815, 8.59, 6.712], [8.149, 8.394, 11.461], [9.85, 0.458, 8.752], [0.136, 0.913, 13.81], [8.1, 8.512, 13.044], [3.334, 4.823, 11.955], [1.611, 7.083, 11.064], [3.967, 4.629, 5.446], [7.546, 1.38, 8.016], [0.984, 8.976, 9.317], [3.208, 10.363, 16.203], [3.644, 0.997, 6.927], [3.87, 9.921, 6.497], [9.304, 4.615, 6.488], [4.442, 2.521, 12.005], [1.226, 3.705, 5.737], [9.014, 5.862, 9.783], [8.619, 3.836, 12.012], [8.76, 9.914, 6.67], [3.258, 1.998, 5.681], [10.453, 10.12, 10.002], [7.358, 6.832, 17.74], [5.98, 1.997, 10.055], [8.626, 4.889, 13.216], [7.551, 2.217, 15.286], [2.073, 2.758, 8.604], [6.997, 1.345, 18.041], [3.231, 9.074, 24.733], [1.344, 4.206, 20.58], [8.726, 7.504, 22.871], [1.478, 7.96, 25.018], [10.375, 5.782, 20.731], [1.504, 8.25, 22.848], [4.314, 8.545, 19.886], [4.442, 10.342, 22.382], [6.848, 8.92, 21.737], [5.118, 2.485, 22.903], [3.966, 7.232, 17.399], [3.352, 1.704, 22.256], [3.41, 4.107, 18.148], [4.791, 7.629, 22.906], [10.229, 0.046, 26.121], [8.478, 4.144, 26.547], [4.977, 4.144, 26.554], [1.873, 2.894, 19.034], [8.48, 1.338, 26.496], [1.481, 9.398, 26.545], [6.558, 6.567, 20.314], [0.692, 0.444, 21.345], [5.212, 5.037, 18.388], [10.228, 9.074, 24.732], [8.478, 9.396, 26.547], [4.978, 6.587, 26.497], [3.23, 5.294, 26.123], [10.226, 1.297, 24.536], [3.231, 0.043, 26.124], [1.476, 6.588, 26.49], [10.181, 2.921, 20.688], [1.475, 1.34, 26.494], [10.118, 1.717, 22.389], [9.917, 5.726, 22.666], [1.501, 2.331, 22.95], [6.729, 0.044, 26.123], [3.231, 3.824, 24.732], [8.477, 2.708, 25.021], [8.368, 2.735, 22.936], [6.725, 3.825, 24.734], [3.23, 1.297, 24.541], [4.979, 9.395, 26.55], [5.561, 7.267, 18.675], [6.723, 6.548, 24.541], [7.447, 3.565, 20.131], [6.726, 9.076, 24.731], [3.181, 3.713, 21.427], [10.228, 6.546, 24.537], [8.477, 7.959, 25.021], [6.727, 5.293, 26.125], [3.249, 8.605, 21.694], [1.315, 4.991, 22.661], [6.582, 0.154, 22.518], [5.45, 5.096, 22.392], [3.448, 5.453, 22.623], [1.482, 4.146, 26.547], [3.23, 6.547, 24.54], [4.982, 1.338, 26.499], [8.743, 0.164, 22.513], [8.48, 6.585, 26.491], [8.462, 2.022, 19.113], [6.668, 6.945, 22.265], [10.23, 3.822, 24.732], [4.979, 7.957, 25.022], [1.48, 2.708, 25.02], [10.23, 5.294, 26.12], [3.049, 6.64, 21.203], [6.751, 3.536, 21.979], [1.785, 0.632, 15.93], [4.978, 2.707, 25.024], [6.727, 1.299, 24.539], [1.62, 8.932, 20.214], [9.949, 9.038, 21.435], [6.652, 10.298, 14.605], [6.357, 9.14, 18.248], [3.634, 6.567, 15.276], [3.197, 10.192, 17.866], [2.119, 5.395, 19.105], [9.702, 2.416, 15.658], [2.873, 8.901, 15.498], [0.466, 9.185, 17.532], [5.987, 8.209, 14.847], [1.953, 7.589, 18.464], [4.692, 0.386, 15.745], [8.276, 3.713, 17.71], [9.035, 7.898, 19.76], [8.038, 5.19, 22.188], [5.118, 0.369, 19.118], [9.269, 0.118, 19.514], [7.351, 6.456, 14.191], [0.58, 9.26, 14.914], [10.028, 1.797, 17.726], [1.253, 0.687, 19.002], [1.822, 2.565, 12.503], [8.452, 5.586, 19.296], [3.229, 0.974, 20.405], [8.668, 8.864, 17.784], [1.52, 6.665, 16.343], [10.292, 4.57, 15.792], [6.58, 1.324, 20.934], [4.522, 2.401, 18.05], [5.77, 5.957, 12.532], [9.202, 9.408, 10.77], [10.106, 6.379, 17.855], [8.756, 10.095, 15.677], [6.218, 3.442, 16.804], [9.549, 7.227, 15.468]]}, "structure_after_r2SCAN": {"cell_angstrom": [10.5, 10.5, 32.0], "elements": "O Si O Si O O O Si O O Si Si O O Si Si O Si O Si O O O O O O Si O O Si Si O Si O O O O O O O O O Si O Si Si Si Si O O O O O O O O Si Si O O O O Si Si O O Si O O O O Si O O Hf O Hf O O O O O O O Hf Hf O Hf O O O O O O O O O O O Hf O Hf O O O Hf Hf O Hf O Hf O O O O Hf O O O O O Hf Hf Hf O Hf O Hf O O O O O Hf Hf O Hf Hf Hf O Hf O Hf O O Th Th O Th O O Th O O O Th O O O O Th O Th Th O Th O Th O Th O O O O O O O O Th O", "tags": "100110101110011100010110001110011100100000011001011110001000101100111110121121111111111222122111222222212111222122212121222111112221211222211122111111111111111111111111111111111111", "positions_angstrom": [[3.363, 4.005, 16.071], [8.084, 5.656, 6.873], [2.458, 1.23, 8.07], [0.488, 1.594, 12.353], [4.454, 6.419, 10.157], [4.621, 7.228, 5.778], [1.336, 8.85, 12.727], [8.967, 0.831, 7.458], [1.638, 6.415, 13.66], [6.352, 0.631, 12.35], [3.078, 3.172, 11.652], [7.81, 8.662, 7.075], [7.625, 8.585, 8.708], [8.45, 6.879, 10.859], [2.021, 7.425, 12.497], [6.252, 8.877, 9.479], [8.011, 5.58, 8.502], [2.859, 3.557, 6.04], [8.404, 7.239, 6.546], [10.417, 5.768, 16.022], [5.014, 1.647, 7.516], [5.792, 4.981, 15.189], [9.688, 2.557, 12.202], [6.356, 9.006, 6.443], [0.539, 3.223, 8.238], [4.599, 8.04, 8.242], [6.0, 2.019, 11.646], [9.11, 4.417, 10.531], [6.539, 8.578, 10.983], [5.016, 5.669, 6.192], [3.93, 6.607, 8.668], [0.65, 0.658, 11.004], [1.219, 7.375, 9.518], [3.689, 7.312, 12.515], [9.648, 1.973, 6.509], [4.716, 5.544, 7.77], [2.572, 3.017, 10.095], [10.43, 6.488, 9.226], [6.643, 5.344, 6.108], [5.637, 10.237, 9.032], [2.336, 6.854, 8.426], [2.965, 3.714, 7.652], [6.07, 1.26, 8.663], [7.126, 3.143, 11.905], [4.437, 6.052, 11.764], [10.417, 3.417, 6.719], [4.815, 8.59, 6.712], [8.171, 8.346, 11.458], [9.85, 0.458, 8.752], [0.151, 0.804, 13.72], [8.135, 8.435, 13.035], [3.437, 4.742, 11.942], [1.702, 6.956, 10.967], [3.967, 4.629, 5.446], [7.546, 1.38, 8.016], [0.984, 8.976, 9.317], [3.203, 9.998, 15.99], [3.644, 0.997, 6.927], [3.87, 9.921, 6.497], [9.304, 4.615, 6.488], [4.453, 2.408, 12.011], [1.226, 3.705, 5.737], [9.028, 5.83, 9.78], [8.625, 3.763, 11.966], [8.76, 9.914, 6.67], [3.258, 1.998, 5.681], [10.452, 10.102, 9.998], [7.304, 6.43, 17.43], [5.94, 2.07, 9.996], [8.637, 4.815, 13.152], [7.352, 1.887, 14.984], [2.073, 2.758, 8.604], [6.97, 0.853, 17.71], [3.166, 8.647, 24.413], [1.248, 3.739, 20.335], [8.665, 7.06, 22.558], [1.413, 7.533, 24.698], [10.307, 5.378, 20.452], [1.437, 7.821, 22.549], [4.312, 8.141, 19.646], [4.424, 9.924, 22.119], [6.788, 8.501, 21.454], [5.065, 2.062, 22.589], [3.801, 6.779, 17.216], [3.291, 1.298, 21.954], [3.339, 3.645, 17.975], [4.714, 7.19, 22.59], [10.164, -0.38, 25.801], [8.413, 3.718, 26.227], [4.912, 3.717, 26.235], [1.824, 2.424, 18.82], [8.415, 0.912, 26.176], [1.416, 8.972, 26.225], [6.508, 6.173, 20.002], [0.585, 0.036, 21.014], [5.136, 4.629, 18.148], [10.163, 8.648, 24.412], [8.412, 8.97, 26.227], [4.913, 6.16, 26.178], [3.165, 4.867, 25.803], [10.161, 0.87, 24.217], [3.166, -0.383, 25.804], [1.41, 6.162, 26.17], [10.04, 2.54, 20.413], [1.41, 0.913, 26.174], [10.037, 1.287, 22.075], [9.832, 5.259, 22.368], [1.422, 1.923, 22.619], [6.664, -0.382, 25.804], [3.166, 3.398, 24.412], [8.412, 2.282, 24.701], [8.29, 2.316, 22.624], [6.66, 3.399, 24.414], [3.165, 0.871, 24.221], [4.914, 8.969, 26.231], [5.47, 6.849, 18.383], [6.658, 6.121, 24.222], [7.332, 3.178, 19.784], [6.661, 8.649, 24.411], [3.136, 3.297, 21.126], [10.163, 6.12, 24.217], [8.412, 7.533, 24.701], [6.662, 4.867, 25.805], [3.218, 8.241, 21.369], [1.262, 4.577, 22.368], [6.552, -0.268, 22.235], [5.377, 4.68, 22.048], [3.385, 5.081, 22.284], [1.416, 3.72, 26.227], [3.165, 6.121, 24.22], [4.917, 0.912, 26.18], [8.694, -0.28, 22.257], [8.415, 6.159, 26.171], [8.355, 1.609, 18.828], [6.595, 6.517, 21.951], [10.165, 3.396, 24.412], [4.914, 7.531, 24.702], [1.415, 2.282, 24.7], [10.164, 4.868, 25.8], [2.976, 6.255, 20.856], [6.675, 3.111, 21.643], [1.772, 0.308, 15.856], [4.913, 2.281, 24.704], [6.662, 0.873, 24.22], [1.564, 8.526, 19.953], [9.899, 8.599, 21.164], [6.642, 10.142, 14.429], [6.245, 8.711, 17.955], [3.526, 6.117, 15.101], [3.217, 9.772, 17.634], [2.013, 4.899, 18.868], [9.52, 2.156, 15.509], [2.831, 8.58, 15.247], [0.386, 8.796, 17.295], [6.118, 8.041, 14.878], [1.762, 7.067, 18.308], [4.622, 0.131, 15.496], [8.158, 3.305, 17.328], [9.021, 7.503, 19.438], [7.957, 4.76, 21.86], [5.085, -0.056, 18.868], [9.147, -0.293, 19.23], [7.342, 6.316, 14.215], [0.497, 9.086, 14.82], [9.983, 1.455, 17.529], [1.197, 0.259, 18.659], [1.841, 2.526, 12.483], [8.384, 5.194, 18.994], [3.162, 0.483, 20.161], [8.509, 8.606, 17.553], [1.473, 6.259, 16.116], [10.208, 4.272, 15.476], [6.576, 0.909, 20.636], [4.506, 1.996, 17.863], [5.858, 5.93, 12.426], [9.196, 9.394, 10.761], [10.103, 5.875, 17.624], [8.789, 9.92, 15.514], [6.02, 3.113, 16.479], [9.512, 6.966, 15.33]]}, "run_times": ["melt and quench of 2 cells with the learned potential PET-MAD, 64 runs (180 atoms): 2,198 to 5,347 s each on 4 vCPUs (AMD EPYC, Intel Xeon).", "r²SCAN relaxation, 127 runs (180 atoms): 214 to 1,680 s each on 16 vCPUs (AMD EPYC, Intel Xeon).", "HSE06 single point, 4 runs (180 atoms): 546 to 1,137 s each on 16 vCPUs (AMD EPYC, Intel Xeon)."]}